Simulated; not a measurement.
{"formula": "C34H26", "space_group": "P-1", "property": "refractive index and optical absorption", "method": {"name": "r²SCAN+rVV10 by independent particles, moved to HSE06's gap, without excitons, local fields, phonons or spin–orbit coupling", "program": "dft", "known_error": "In our tests on three crystals of molecules or rare-gas atoms the refractive index was 6 to 9% too high, partly because their relaxed cells are denser than the measured ones."}, "notes": ["Local fields, which are strong in a molecule or a molecular ion, would lower the index most along its bonds, and can halve the birefringence.", "The onsets rest on HSE06's gap, which is too narrow in such crystals, and leave out excitons, which lower a real edge and so take back much of that error, or reverse it. In our two tests, that gap lay 0.3 and 0.4 eV above the measured edge of absorption.", "Coordinates of k are in the reciprocal axes of the conventional cell.", "The remaining notes are on the crystal's structure and ground state.", "In a crystal of molecules, the gap in r²SCAN+rVV10 was typically 35 to 45% narrower than by G₀W₀ in our tests."], "caution": "Some of these results are doubtful; see the notes after them.", "structure": {"cell": {"a": 7.154, "b": 9.165, "c": 10.127, "alpha": 70.12, "beta": 74.14, "gamma": 74.15}, "sites": [["C", "2i", 0.0117, 0.5107, 0.3244], ["C", "2i", 0.0513, 0.2179, 0.2821], ["C", "2i", 0.0371, 0.1423, 0.9938], ["C", "2i", 0.1148, 0.6631, 0.7504], ["C", "2i", 0.1328, 0.5178, 0.7257], ["C", "2i", 0.138, 0.9032, 0.9193], ["C", "2i", 0.176, 0.3923, 0.3557], ["C", "2i", 0.1937, 0.2458, 0.3353], ["C", "2i", 0.1745, 0.0496, 0.913], ["C", "2i", 0.2796, 0.684, 0.7965], ["C", "2i", 0.2928, 0.7911, 0.8557], ["C", "2i", 0.3516, 0.109, 0.8186], ["C", "2i", 0.319, 0.7682, 0.3628], ["C", "2i", 0.4022, 0.1123, 0.6742], ["C", "2i", 0.3682, 0.7705, 0.2194], ["C", "2i", 0.468, 0.1694, 0.87], ["C", "2i", 0.435, 0.8264, 0.4158], ["H", "2i", -0.0073, 0.6245, 0.3422], ["H", "2i", 0.0674, 0.1023, 0.2689], ["H", "2i", 0.0615, 0.2578, 0.9835], ["H", "2i", 0.2637, 0.427, 0.7454], ["H", "2i", 0.1917, 0.7213, 0.4338], ["H", "2i", 0.3191, 0.1515, 0.3618], ["H", "2i", 0.2865, 0.4124, 0.3991], ["H", "2i", 0.3104, 0.0691, 0.6321], ["H", "2i", 0.2792, 0.7256, 0.1768], ["H", "2i", 0.4168, 0.6007, 0.7742], ["H", "2i", 0.4288, 0.1677, 0.9817], ["H", "2i", 0.3983, 0.8235, 0.5278], ["H", "2i", 0.4419, 0.7899, 0.8635]], "relaxed_in": "r²SCAN+rVV10", "starting_structure": "a measured one from the Crystallography Open Database"}, "values": {"refractive_index_at_long_wavelengths": 1.89, "electronic_permittivity": 3.57, "refractive_index_at_589_nm": 2.02, "refractive_index_at_589_nm_by_polarisation": {"at 52° from c": 1.71, "at 37° from a": 1.96, "at 29° from b": 2.33}, "birefringence_at_long_wavelengths": 0.432, "birefringence_at_589_nm": 0.614, "abbe_number": 6.8, "onset_of_direct_absorption_at_1_per_μm_eV": 3.12, "onset_above_band_gap_eV": 0.12, "onset_of_direct_absorption_at_10_per_μm_eV": 3.12, "direct_absorption_at_589_nm_per_μm": 0, "efficiency_of_an_ideal_solar_cell_0.5_μm_thick_by_direct_absorption_percent": 2.1}, "ground_state": {"method": "r²SCAN+rVV10", "program": "dft", "energy_above_hull_meV_per_atom": 171, "magnetic_order": "none"}, "notes_on_the_results": {"notes": ["Every transition is moved up by 0.62 eV, which makes the least direct gap 3.12 eV, as in HSE06. The band gap in HSE06 is 3.00 eV, and without phonons nothing is absorbed between the two.", "The transition across r²SCAN+rVV10's least direct gap, at the zone-boundary point k = (0.5, 0, 0.5), is allowed: its Kane energy 2|p|²/m is 1.43 eV, as a mean over polarisations.", "Some polarisation reaches 1 per μm at 3.12 eV, but from 3.51 to 3.68 eV none does, and only at 3.88 eV do they all. The first polarisation lies at 29° from b and the last at 40° from a, 86° apart. In between, the strongest absorption falls back to 0.00 per μm, at 3.51 eV.", "Up to 10 eV, the mean ε₂, smoothed by 0.1 eV, has peaks of 5.8 at 3.2 eV, 1.4 at 3.9 eV, 5.7 at 4.6 eV and 3.9 at 6.0 eV.", "Sunlight (AM1.5G) offers 1.9 mA/cm² above the band gap of 3.00 eV, of which a film 500 nm thick on a mirror, with no reflection at its front, absorbs 0.8 by direct transitions. With only the radiative loss of a perfect absorber with that gap, a film's efficiency would be 2.1%.", "A weaker band lies below the main absorption, and the onset at 1 per μm may be either's.", "The remaining notes are on the crystal's structure and ground state.", "Its volume ends 6% smaller than in the measured structure from which it began. The calculation leaves out thermal and zero-point expansion."]}, "run_times": {"this_property": ["HSE06 single point with band energies (60 atoms, 18 k-points, bands at 7 k-points): 29 s on 32 vCPUs (Intel Xeon).", "r²SCAN+rVV10 single point with independent-particle optics (60 atoms, 36 k-points, 225 bands, k·p interpolation between the k-points): 40 s on 16 vCPUs (AMD EPYC).", "r²SCAN+rVV10 single point with independent-particle optics (60 atoms, 36 k-points, 1 k-point for the optics, 84 empty bands): 31 s on 16 vCPUs (AMD EPYC).", "Together these used 34 vCPU-minutes."]}}